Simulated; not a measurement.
{"formula": "CsAsS2", "space_group": "C2/c", "property": "orbital make-up of the electronic states", "method": {"name": "r²SCAN+rVV10, with Löwdin's projections of the states", "program": "our DFT code", "known_error": "In our tests on 61 crystals, our DFT code and VASP agreed within 0.05 eV on a centre and 1 point on a share nine times in ten, but another choice of orbitals often changes a share by 10 to 60% of itself, and typically moves a centre by 0.1 eV, or by 0.3 for an early metal's d and 0.7 for a metal's p."}, "notes": ["Our DFT code projects the states on free atoms' orbitals, made orthogonal by Löwdin's method, and our own script averages over energy, so counts and shares are approximate.", "A shell's centre is the mean energy of the middle 80% of its filled states, over all its element's atoms, and its marks are the means around their 10% and 90% points. Its count includes its share of the bonds, so a formally empty shell has one too.", "Energies are from the valence-band top, and states are counted down to −17 eV. A shell may have gaps between its marks, so its centre is a mean and needn't be a level. Weight in a distant band can pull a mark far out, and the centre too.", "The shares of the highest filled and the lowest empty state are means over any states that are degenerate with them. Those within 0.3 eV can differ, since a flatter band nearby can outweigh that state.", "The rest of the states lies in shells that aren't named, such as most elements' outer s, or in no orbital, as between the atoms. Most metals' empty p shells aren't projected on, so their neighbours' counts and shares take in part of that weight.", "The empty d shell of Cs isn't projected on, so the other atoms' shares take in part of that weight.", "These states are calculated without spin–orbit coupling, which would split Cs 5p.", "The remaining notes are on the crystal's structure and ground state.", "The gap in r²SCAN+rVV10 is typically 20 to 30% too narrow, by our tests."], "structure": {"cell": {"a": 8.414, "b": 10.986, "c": 6.464, "beta": 115.41}, "sites": [["Cs", "4e", 0, 0.1662, 0.25], ["As", "4e", 0, 0.5607, 0.25], ["S", "8f", 0.1928, 0.4399, 0.1944]], "relaxed_in": "r²SCAN+rVV10", "starting_structure": "a calculated one, made by putting other elements into a structure from the Materials Project or the Crystallography Open Database and relaxing it with the learned potential PET-OMat"}, "values": {"filled_shells": {"Cs 5p": {"electrons_per_atom": 6.0, "centre_eV": -7.95, "lower_mark_eV": -8.2, "upper_mark_eV": -7.7}, "As 4s": {"electrons_per_atom": 1.8, "centre_eV": -10.11, "lower_mark_eV": -14.7, "upper_mark_eV": -2.3}, "As 4p": {"electrons_per_atom": 2.8, "centre_eV": null, "lower_mark_eV": null, "upper_mark_eV": -1.5}, "S 3p": {"electrons_per_atom": 4.7, "centre_eV": -2.04, "lower_mark_eV": -5.5, "upper_mark_eV": -0.3}}, "shares_within_0.3_eV_of_the_valence_band_top_percent": {"S 3p": 79, "As 4s": 9, "As 4p": 9, "the rest": 3}, "shares_within_0.3_eV_of_the_conduction_band_bottom_percent": {"As 4p": 39, "S 3p": 31, "As 4s": 5, "the rest": 25}, "shares_of_the_highest_filled_state_percent": {"S 3p": 80, "As 4s": 10, "As 4p": 7, "the rest": 3}, "shares_of_the_lowest_empty_state_percent": {"As 4p": 37, "S 3p": 30, "As 4s": 5, "the rest": 29}}, "ground_state": {"method": "r²SCAN+rVV10", "program": "our DFT code", "energy_above_hull_meV_per_atom": 65, "magnetic_order": "none"}, "notes_on_the_results": {"notes": ["Part of As 4p lies far down, among the s bands, which pull its lower mark down to −11.9 eV, and can pull its centre too, which comes out at −4.30 eV, so neither is given as a value.", "The highest energy at which Cs 5p holds most of the states is −7.29 eV, and the next band begins 2.25 eV above that.", "The remaining notes are on the crystal's structure and ground state.", "The crystal lies 65 meV per atom above another structure of this formula, one built by analogy with a form of CsAsSe₂, in space group P2_1/c."]}, "run_times": {"this_property": ["Our DFT code, r²SCAN+rVV10 single point with density of states (8 atoms, 80 k-points, 810-point k-mesh for the density of states): 21 s on 16 vCPUs (Intel Xeon)."]}}